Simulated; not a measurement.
{"formula": "C5H12Cl2N4OZn", "space_group": "P-1", "property": "electric field gradients and quadrupole couplings", "method": {"name": "r²SCAN+rVV10", "program": "dft", "known_error": "In our tests on 74 crystals, 83 quadrupole couplings of various elements lay typically 10% from the measured ones, and within 25% four times in five, though small ones can be far off."}, "notes": ["The gradients are for atoms at rest. Vzz is the tensor's principal value of largest size. A coupling is the size of eQVzz/h, for the isotope's tabulated quadrupole moment Q (Stone, IAEA, INDC(NDS)-0833, 2021). A site's number counts its element's sites in the structure's order.", "Our tests had no ²H, and no ¹⁴N in a molecule. Where water or a CH₃, NH₃ or NH₄ group turns, a measured coupling is an average, and can be far smaller.", "The remaining notes are on the crystal's structure and ground state.", "In a crystal of molecules, the gap in r²SCAN+rVV10 was typically 35 to 45% narrower than by G₀W₀ in our tests."], "values": {"sites": {"Zn": {"Vzz_1e21_V_per_m2": -6.34, "asymmetry": 0.53, "isotope": "67Zn", "quadrupole_coupling_size_MHz": 18.7, "highest_NQR_line_MHz": 5.34}, "C1": {"Vzz_1e21_V_per_m2": 3.47, "asymmetry": 0.21}, "C2": {"Vzz_1e21_V_per_m2": -2.37, "asymmetry": 0.12}, "C3": {"Vzz_1e21_V_per_m2": 1.27, "asymmetry": 0.2}, "C4": {"Vzz_1e21_V_per_m2": 2.94, "asymmetry": 0.61}, "C5": {"Vzz_1e21_V_per_m2": 3.69, "asymmetry": 0.15}, "O": {"Vzz_1e21_V_per_m2": 19.8, "asymmetry": 0.74, "isotope": "17O", "quadrupole_coupling_size_MHz": 12.3, "highest_NQR_line_MHz": 3.39}, "N1": {"Vzz_1e21_V_per_m2": 4.95, "asymmetry": 0.2, "isotope": "14N", "quadrupole_coupling_size_MHz": 2.45, "highest_NQR_line_MHz": 1.96}, "N2": {"Vzz_1e21_V_per_m2": 13.4, "asymmetry": 0.21, "isotope": "14N", "quadrupole_coupling_size_MHz": 6.6, "highest_NQR_line_MHz": 5.3}, "N3": {"Vzz_1e21_V_per_m2": -9.97, "asymmetry": 0.11, "isotope": "14N", "quadrupole_coupling_size_MHz": 4.93, "highest_NQR_line_MHz": 3.83}, "N4": {"Vzz_1e21_V_per_m2": -6.89, "asymmetry": 0.37, "isotope": "14N", "quadrupole_coupling_size_MHz": 3.4, "highest_NQR_line_MHz": 2.87}, "H1": {"Vzz_1e21_V_per_m2": 2.75, "asymmetry": 0.09, "isotope": "2H", "quadrupole_coupling_size_MHz": 0.19, "highest_NQR_line_MHz": 0.147}, "H2": {"Vzz_1e21_V_per_m2": 3.45, "asymmetry": 0.1, "isotope": "2H", "quadrupole_coupling_size_MHz": 0.238, "highest_NQR_line_MHz": 0.185}, "H3": {"Vzz_1e21_V_per_m2": 2.77, "asymmetry": 0.03, "isotope": "2H", "quadrupole_coupling_size_MHz": 0.192, "highest_NQR_line_MHz": 0.145}, "H4": {"Vzz_1e21_V_per_m2": 2.77, "asymmetry": 0.04, "isotope": "2H", "quadrupole_coupling_size_MHz": 0.192, "highest_NQR_line_MHz": 0.146}, "H5": {"Vzz_1e21_V_per_m2": 2.72, "asymmetry": 0.1, "isotope": "2H", "quadrupole_coupling_size_MHz": 0.188, "highest_NQR_line_MHz": 0.145}, "H6": {"Vzz_1e21_V_per_m2": 2.68, "asymmetry": 0.1, "isotope": "2H", "quadrupole_coupling_size_MHz": 0.185, "highest_NQR_line_MHz": 0.144}, "H7": {"Vzz_1e21_V_per_m2": 2.69, "asymmetry": 0.08, "isotope": "2H", "quadrupole_coupling_size_MHz": 0.186, "highest_NQR_line_MHz": 0.143}, "H8": {"Vzz_1e21_V_per_m2": 2.74, "asymmetry": 0.08, "isotope": "2H", "quadrupole_coupling_size_MHz": 0.189, "highest_NQR_line_MHz": 0.146}, "H9": {"Vzz_1e21_V_per_m2": 2.79, "asymmetry": 0.03, "isotope": "2H", "quadrupole_coupling_size_MHz": 0.193, "highest_NQR_line_MHz": 0.146}, "H10": {"Vzz_1e21_V_per_m2": 3.32, "asymmetry": 0.18, "isotope": "2H", "quadrupole_coupling_size_MHz": 0.229, "highest_NQR_line_MHz": 0.182}, "H11": {"Vzz_1e21_V_per_m2": 3.47, "asymmetry": 0.16, "isotope": "2H", "quadrupole_coupling_size_MHz": 0.24, "highest_NQR_line_MHz": 0.19}, "H12": {"Vzz_1e21_V_per_m2": 2.7, "asymmetry": 0.09, "isotope": "2H", "quadrupole_coupling_size_MHz": 0.187, "highest_NQR_line_MHz": 0.144}, "Cl1": {"Vzz_1e21_V_per_m2": 11.9, "asymmetry": 0.3, "Vzz_axis": "towards a neighbouring Zn", "isotope": "35Cl", "quadrupole_coupling_size_MHz": 23.6, "highest_NQR_line_MHz": 12.0}, "Cl2": {"Vzz_1e21_V_per_m2": 8.61, "asymmetry": 0.34, "Vzz_axis": "towards a neighbouring Zn", "isotope": "35Cl", "quadrupole_coupling_size_MHz": 17.0, "highest_NQR_line_MHz": 8.67}}}, "structure": {"cell": {"a": 7.413, "b": 7.856, "c": 8.944, "alpha": 101.71, "beta": 93.62, "gamma": 89.65}, "sites": [["Zn", "2i", 0.189, 0.2515, 0.1211], ["C", "2i", 0.2487, 0.1033, 0.5827], ["C", "2i", 0.2431, 0.2955, 0.8283], ["C", "2i", 0.2263, 0.6939, 0.2963], ["C", "2i", 0.2659, 0.6464, 0.1315], ["C", "2i", 0.3036, 0.4192, 0.6059], ["O", "2i", 0.2762, 0.4599, 0.9064], ["N", "2i", 0.1834, 0.1795, 0.8978], ["N", "2i", 0.231, 0.4855, 0.0626], ["N", "2i", 0.2831, 0.2728, 0.6814], ["N", "2i", 0.3317, 0.7668, 0.0654], ["H", "2i", 0.1044, 0.082, 0.5515], ["H", "2i", 0.1574, 0.0597, 0.8322], ["H", "2i", 0.1428, 0.8103, 0.3144], ["H", "2i", 0.1555, 0.5886, 0.3311], ["H", "2i", 0.1721, 0.4618, 0.5653], ["H", "2i", 0.3177, 0.0996, 0.4782], ["H", "2i", 0.3005, 0.0004, 0.6385], ["H", "2i", 0.3706, 0.5283, 0.6831], ["H", "2i", 0.3519, 0.7233, 0.3675], ["H", "2i", 0.3608, 0.888, 0.1272], ["H", "2i", 0.3589, 0.7425, 0.9537], ["H", "2i", 0.384, 0.3754, 0.5075], ["Cl", "2i", 0.0314, 0.7768, 0.7327], ["Cl", "2i", 0.4527, 0.1668, 0.2286]], "relaxed_in": "r²SCAN+rVV10", "starting_structure": "a measured one from the Crystallography Open Database"}, "ground_state": {"method": "r²SCAN+rVV10", "program": "dft", "energy_above_hull_meV_per_atom": 205, "magnetic_order": "none"}, "notes_on_the_results": {"notes": ["By Löwdin's projections, Cl1's p orbital along the axis of Vzz holds 1.79 electrons, and the two across it 1.95 each on average; Cl2's p orbital along the axis of Vzz holds 1.83 electrons, and the two across it 1.93 each on average. These counts move charge from anions to cations, so they compare only between sites with like neighbours, and to about 0.03 electron. In our tests an imbalance of under 0.2 electron followed the gradient poorly.", "The remaining notes are on the crystal's structure and ground state.", "Its volume ends 9% smaller than in the measured structure from which it began. The calculation leaves out thermal and zero-point expansion."]}, "run_times": {"this_property": ["r²SCAN+rVV10 single point with electric field gradients (50 atoms, 80 k-points): 18 s on 16 vCPUs (AMD EPYC).", "r²SCAN+rVV10 single point (50 atoms, 80 k-points): 17 s on 16 vCPUs (AMD EPYC).", "Together these used 9.3 vCPU-minutes."]}}